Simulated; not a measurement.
{"material": "I4/mmm Ba₂HfS₄(001) on Cmcm CsCuO(100)", "family": "junctions of semiconductors and insulators", "design": {"substrate": "CsCuO", "film": "Ba2HfS4", "fit": 1}, "method": "One abrupt interface between two stoichiometric slabs in vacuum, at 0 K, with the film strained to the substrate. Indices are on the axes of each space group's standard setting. Each crystal was relaxed beforehand in r²SCAN+rVV10 in VASP. The learned potential PET-MAD ranked its faces and endings, and with D3 chose the arrangement, and but for magnetic metals and some other magnets set the film's thinning and inner displacements and each slab's far face, which DFT holds as they are. r²SCAN+rVV10 in our DFT code (PAW, 480 eV, dipole correction) relaxed up to 6 Å on each side of the interface, and the same atoms of each slab alone, for up to three pairs of endings. The values are those of the pair with the highest work of separation less the cost of its two cuts, which is the potential's less what the bare slabs gain in DFT. Band edges are those of the unstrained bulk crystals in HSE06, plus any spin–orbit shift from r²SCAN in VASP, lined up by the atoms' potentials in each slab's middle, and followed to the interface along any field there.", "check_against_measurements": {"summary": "The valence offsets were compared with published measurements on 103 pairs, whatever face was measured, and the conduction offsets on 40, many of them derived from measured gaps. They were 0.91 and 0.93 eV off (root mean square). Half of the valence offsets were within 0.38 eV, but 19 missed by over 1 eV, and the worst by 3.9 eV. Sorted afterwards, those with a face that is said to be made neutral by a partly filled plane, or with a warning of a field, did no better than predicting no change, and those with a gap of over 6 eV were about 1.2 eV off. The work and the dipole are unchecked. About a fifth of the library was added after this comparison: most of its magnets, ordered alloys and semimetals, every crystal of over 24 atoms, and those with Pr, Nd or a noble gas.", "properties": {"valence offset": {"bar": "missed, with a mean error in a change of 0.92 eV, against a bar of 0.35 and 1.76 for predicting no change", "least_change_taken_as_resolved": "0.95 eV"}, "conduction offset": {"bar": "missed, with a mean error in a change of 0.70 eV, against a bar of 0.35 and 1.42 for predicting no change", "least_change_taken_as_resolved": "0.95 eV"}}}, "known_limit": "Our DFT code often warns that a k-mesh, which is shifted off Γ, lacks the crystal's symmetry. For 107 bulk crystals with that warning, the HSE06 gaps were within 0.1 eV of VASP's. Its effect on the slabs is untested.", "warnings": ["Nothing tests how far the two crystals would react in time, or whether this interface could be grown. Other faces, endings or oxygen contents can give very different values."], "caution": "Some of these results are doubtful; see the notes after them.", "substrate": {"formula": "CsCuO", "space_group": "Cmcm", "lattice_lengths_A": [6.007, 10.218, 4.916], "face": "(100)", "cells_in_the_ending": 1, "outer_planes_before_relaxing": "Cs₂Cu₂O₂, Cs₂Cu₂O₂ at 3.0 Å", "on_the_relaxed_bare_face": "each element's outermost atom lies at a depth of 0.0 Å for Cs, 0.1 Å for Cu and 0.1 Å for O", "hse06_gap_eV": 2.19, "r2scan_rvv10_gap_without_spin_orbit_coupling_eV": 1.18, "spin_orbit_coupling_included": true, "bare_ionisation_energy_eV": 3.31, "bare_electron_affinity_eV": 1.12}, "film": {"formula": "Ba2HfS4", "space_group": "I4/mmm", "lattice_lengths_A": [4.922, 4.922, 15.737], "face": "(001)", "cells_in_the_ending": 1, "outer_planes_before_relaxing": "S, Ba at 0.3 Å, HfS₂ at 2.6 Å", "on_the_relaxed_bare_face": "each element's outermost atom lies at a depth of 0.0 Å for S, 0.4 Å for Ba and 2.5 Å for Hf", "note": "The lattice lengths are the unstrained crystal's, and the bare levels the strained film's.", "hse06_gap_eV": 1.62, "r2scan_rvv10_gap_without_spin_orbit_coupling_eV": 1.15, "spin_orbit_coupling_included": true, "bare_ionisation_energy_eV": 4.97, "bare_electron_affinity_eV": 3.35}, "fit": "2 cells of Ba₂HfS₄(001) on 1 of CsCuO(100), with [010] along [001], in 50.2 Å² and 90 atoms; the film is strained by +3.8% and −0.1% in the plane and −0.7% along its normal", "values": {"valence_offset_eV": -1.1, "conduction_offset_eV": -1.66, "work_of_separation_J_per_m2": 0.57, "shortest_distance_across_A": 2.43, "interface_dipole_eV": 0.57, "alignment": "staggered (type II), with the lower conduction edge in Ba₂HfS₄ and the higher valence edge in CsCuO"}, "standard_errors": {"valence_offset_eV": 0.2, "conduction_offset_eV": 0.2, "interface_dipole_eV": 0.2}, "definitions": {"valence_offset_eV": "The film's valence edge less the substrate's.", "conduction_offset_eV": "The film's conduction edge less the substrate's.", "work_of_separation_J_per_m2": "The energy to part the interface into two relaxed slabs, with the film still strained.", "shortest_distance_across_A": "The shortest distance between an atom of the substrate and one of the film.", "interface_dipole_eV": "How far joining raises the film's levels against the substrate's, from where a common vacuum level puts them.", "standard_errors": "Rough allowances for tied endings, a field in a slab, charge in r²SCAN's bands or a semimetal's gap on the k-mesh. They aren't statistical, and leave out the method's own error."}, "search": ["the learned potential PET-MAD, with D3's dispersion, relaxed 32 placings, and has a work of separation of 0.62 J/m² for this one", "CsCuO ends, before relaxing and in one cell of its face, in Cs₂Cu₂O₂, Cs₂Cu₂O₂ at 3.0 Å", "Ba₂HfS₄ ends, before relaxing and in one cell of its face, in S, Ba at 0.3 Å, HfS₂ at 2.6 Å"], "other_endings": [], "bonding": "shortest distance across 2.43 Å (Ba–O, the film's atom first); contacts within 1.17 times their covalent radii and 0.7 Å of both atoms' shortest: Ba–O 2.0 per nm² at 2.43 Å, S–Cs 6.0 per nm² at 3.46–3.74 Å, Ba–Cs 2.0 per nm² at 4.27 Å", "structure": {"cell_A": [[4.916, 0.0, 0.0], [0.0, 10.218, 0.0], [0.0, 0.0, 60.48]], "symbols": "Cs Cs Cu Cu O O Cs Cs Cu Cu O O Cs Cs Cu Cu O O Cs Cs Cu Cu O O Cs Cs Cu Cu O O Cs Cs Cu Cu O O Cs Cs Cu Cu O O Cs Cs Cu Cu O O S Ba Hf S S Ba S S Ba Hf S S Ba S S Ba Hf S S Ba S S Ba Hf S S Ba S S Ba Hf S S Ba S S Ba Hf S S Ba S", "substrate_atoms": 48, "positions_from_the_learned_potential_A": [[3.69, 8.2, 7.87], [1.23, 2.04, 7.86], [4.91, 5.12, 8.01], [2.45, 5.12, 8.01], [3.68, 3.78, 8.02], [1.22, 6.46, 8.02], [3.69, 3.24, 10.94], [1.24, 6.99, 10.94], [4.92, 0.0, 10.8], [2.46, 0.01, 10.8], [3.68, 8.88, 10.8], [1.23, 1.34, 10.79], [3.69, 8.38, 13.9], [1.23, 1.84, 13.9], [0.0, 5.11, 13.9], [2.46, 5.11, 13.9], [3.69, 3.76, 13.9], [1.23, 6.45, 13.9], [3.69, 3.27, 16.9], [1.23, 6.95, 16.9], [0.0, 0.0, 16.9], [2.46, 0.0, 16.9], [3.69, 8.87, 16.9], [1.23, 1.34, 16.9], [3.69, 8.38, 19.91], [1.23, 1.84, 19.91], [0.0, 5.11, 19.91], [2.46, 5.11, 19.91], [3.69, 3.76, 19.91], [1.23, 6.45, 19.91], [3.69, 3.27, 22.91], [1.23, 6.95, 22.91], [0.0, 0.0, 22.91], [2.46, 0.0, 22.91], [3.69, 8.87, 22.91], [1.23, 1.34, 22.91], [3.68, 8.41, 25.87], [1.24, 1.82, 25.88], [4.91, 5.17, 25.95], [2.45, 5.18, 25.95], [3.68, 3.86, 25.87], [1.22, 6.51, 26.03], [3.67, 3.24, 28.8], [1.21, 6.77, 29.17], [2.47, 10.19, 28.7], [0.0, 10.19, 28.69], [1.23, 9.47, 29.79], [3.69, 0.68, 27.57], [3.69, 1.72, 52.62], [1.24, 4.27, 52.18], [3.69, 1.72, 50.12], [1.23, 1.71, 50.07], [3.7, 4.27, 50.09], [1.23, 4.27, 47.88], [3.69, 1.72, 47.54], [1.23, 4.27, 44.81], [3.69, 1.72, 44.48], [1.23, 4.27, 42.27], [3.69, 4.27, 42.27], [1.23, 1.72, 42.27], [3.69, 6.83, 40.07], [1.23, 4.27, 39.73], [3.69, 1.72, 37.0], [1.23, 4.27, 36.67], [3.69, 6.81, 34.44], [1.23, 6.9, 34.39], [3.69, 4.28, 34.63], [1.23, 4.25, 32.57], [3.68, 6.39, 31.86], [3.69, 6.82, 52.62], [1.24, 9.38, 52.18], [3.69, 6.83, 50.12], [1.23, 6.82, 50.07], [3.7, 9.38, 50.09], [1.23, 9.38, 47.88], [3.69, 6.83, 47.54], [1.23, 9.38, 44.81], [3.69, 6.83, 44.48], [1.23, 9.38, 42.27], [3.69, 9.38, 42.27], [1.23, 6.83, 42.27], [3.69, 1.72, 40.07], [1.23, 9.38, 39.73], [3.69, 6.83, 37.0], [1.23, 9.38, 36.67], [3.69, 1.72, 34.5], [1.23, 1.74, 34.53], [3.69, 9.38, 34.35], [1.23, 9.69, 32.23], [3.69, 1.93, 31.97]], "relaxed_positions_A": [[3.69, 8.2, 7.87], [1.23, 2.04, 7.86], [4.91, 5.12, 8.01], [2.45, 5.12, 8.01], [3.68, 3.78, 8.02], [1.22, 6.46, 8.02], [3.69, 3.24, 10.94], [1.24, 6.99, 10.94], [4.92, 0.0, 10.8], [2.46, 0.01, 10.8], [3.68, 8.88, 10.8], [1.23, 1.34, 10.79], [3.69, 8.38, 13.9], [1.23, 1.84, 13.9], [0.0, 5.11, 13.9], [2.46, 5.11, 13.9], [3.69, 3.76, 13.9], [1.23, 6.45, 13.9], [3.69, 3.27, 16.9], [1.23, 6.95, 16.9], [0.0, 0.0, 16.9], [2.46, 0.0, 16.9], [3.69, 8.87, 16.9], [1.23, 1.34, 16.9], [3.69, 8.38, 19.91], [1.23, 1.84, 19.91], [0.0, 5.11, 19.91], [2.46, 5.11, 19.91], [3.69, 3.76, 19.91], [1.23, 6.45, 19.91], [3.69, 3.27, 22.91], [1.23, 6.95, 22.91], [0.0, 0.0, 22.91], [2.46, 0.0, 22.91], [3.69, 8.87, 22.91], [1.23, 1.34, 22.91], [3.68, 8.45, 25.86], [1.23, 1.8, 25.87], [4.91, 5.19, 25.95], [2.45, 5.19, 25.95], [3.68, 3.87, 25.87], [1.22, 6.52, 26.03], [3.67, 3.23, 28.75], [1.22, 6.76, 29.07], [2.47, 10.17, 28.7], [-0.0, 10.17, 28.7], [1.23, 9.42, 29.78], [3.69, 0.69, 27.59], [3.68, 1.72, 52.63], [1.24, 4.27, 52.19], [3.69, 1.72, 50.13], [1.23, 1.72, 50.08], [3.69, 4.27, 50.1], [1.23, 4.28, 47.89], [3.69, 1.72, 47.55], [1.23, 4.28, 44.82], [3.69, 1.72, 44.49], [1.23, 4.28, 42.28], [3.69, 4.27, 42.28], [1.23, 1.72, 42.28], [3.69, 6.83, 40.08], [1.23, 4.28, 39.74], [3.69, 1.72, 37.01], [1.23, 4.28, 36.68], [3.69, 6.83, 34.42], [1.23, 6.88, 34.42], [3.69, 4.28, 34.63], [1.23, 4.26, 32.53], [3.69, 6.45, 31.87], [3.68, 6.83, 52.63], [1.24, 9.38, 52.19], [3.69, 6.83, 50.13], [1.23, 6.82, 50.08], [3.69, 9.38, 50.1], [1.23, 9.38, 47.89], [3.69, 6.83, 47.55], [1.23, 9.38, 44.82], [3.69, 6.83, 44.49], [1.23, 9.38, 42.28], [3.69, 9.38, 42.28], [1.23, 6.83, 42.28], [3.69, 1.72, 40.08], [1.23, 9.38, 39.74], [3.69, 6.83, 37.01], [1.23, 9.38, 36.68], [3.69, 1.73, 34.49], [1.23, 1.74, 34.53], [3.69, 9.39, 34.37], [1.23, 9.64, 32.2], [3.69, 1.94, 31.97]], "largest_force_eV_per_A": 0.045}, "notes_on_the_results": {"warnings": ["In r²SCAN's narrower gaps the two crystals' bands overlap, so charge that passes between them may make the offsets too small.", "The joined cell has rearranged, moving an atom of O in CsCuO by 2.9 Å, and another search could end elsewhere.", "The calculated cell of CsCuO differs in shape from its measured one by over 5%, so the fit and the strains may not be the real crystal's."]}, "run_times": ["structure search with the learned potential PET-MAD and D3 (90 atoms): 169 s on 16 vCPUs (AMD EPYC).", "r²SCAN+rVV10 potentials and edges of a bulk crystal in our DFT code, 2 runs (6 to 7 atoms): 5 to 10 s each on 16 vCPUs (AMD EPYC).", "HSE06 band edges of a bulk crystal in our DFT code, 2 runs (6 to 7 atoms): 8 to 9 s each on 16 vCPUs (AMD EPYC).", "r²SCAN+rVV10 relaxation of a slab in our DFT code, 3 runs (42 to 90 atoms): 56 to 282 s each on 16 vCPUs (AMD EPYC, Intel Xeon).", "r²SCAN+rVV10 single point of a slab in our DFT code, 3 runs (42 to 90 atoms): 18 to 127 s each on 16 vCPUs (AMD EPYC, Intel Xeon)."]}